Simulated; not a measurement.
{"formula": "ScNiRhSi3", "space_group": "I4/mmm", "property": "plasma frequency and Fermi velocity", "method": {"name": "r²SCAN", "program": "The DFT code and BoltzTraP2 26.3.1", "known_error": "In our tests on 28 metals, its plasma frequencies missed the measured ones by 13% in the median and were mostly too high, most of all in the magnets Fe and FeSn, at 1.7 and 2.6 times the measured."}, "notes": ["BoltzTraP2 interpolated the bands from 119 irreducible k-points. The sums over the Fermi surface are at 300 K, without spin–orbit coupling. The plasma frequency is Drude's, unscreened. All electrons are taken to have one mean free path λ, which isn't calculated. Correlations that make electrons heavier are left out."], "structure": {"cell": {"a": 3.901, "c": 23.408}, "sites": [["Sc", "4e", 0, 0, 0.1453], ["Ni", "4e", 0, 0, 0.4022], ["Rh", "4d", 0, 0.5, 0.25], ["Si", "4e", 0, 0, 0.3071], ["Si", "8g", 0, 0.5, 0.0505]], "relaxed_in": "r²SCAN", "starting_structure": "a calculated one, made by putting other elements into a structure from the Materials Project or the Crystallography Open Database and relaxing it with the learned potential PET-OMat"}, "values": {"plasma_frequency_eV": 3.6, "rms_fermi_velocity_1e5_m_per_s": 4.67, "resistivity_times_mean_free_path_1e-16_ohm_m2": 18.3, "lowest_plasma_frequency_eV": 2.91, "highest_plasma_frequency_eV": 3.9, "resistivity_times_mean_free_path_along_best_axis_1e-16_ohm_m2": 15.4, "resistivity_times_mean_free_path_along_worst_axis_1e-16_ohm_m2": 29.3}, "ground_state": {"method": "r²SCAN", "program": "dft", "energy_above_hull_meV_per_atom": 11, "magnetic_order": "none"}, "notes_on_the_results": {"notes": ["The plasma frequency is 3.90 eV in the ab plane and 2.91 along c, with a root mean square of 3.60. On their own k-mesh, these sums have 0.34 states per eV and atom at the Fermi level.", "The resistivity times λ is 15.4 × 10⁻¹⁶ Ω m² in the ab plane and 29.3 along c, with a harmonic mean of 18.3."]}, "run_times": {"this_property": ["r²SCAN single point with band energies (12 atoms, 256 k-points, bands at 51 k-points): 18 s on 4 vCPUs (AMD EPYC).", "r²SCAN single point with band energies, 2 runs (12 atoms, 256 k-points): 9 s (bands at 119 k-points) and 21 s (bands at 320 k-points) on 16 vCPUs (AMD EPYC).", "BoltzTraP2, band interpolation and Boltzmann transport, 2 runs (12 atoms, 6 bands): 4 s (119 irreducible k-points) and 5 s (51 irreducible k-points) on 4 vCPUs (AMD EPYC).", "Together these used 9.8 vCPU-minutes."]}}